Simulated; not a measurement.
{"formula": "Ba2CuO3", "space_group": "Immm", "property": "refractive index and optical absorption", "method": {"name": "r²SCAN by independent particles, moved to HSE06's gap, without excitons, local fields, phonons or spin–orbit coupling", "program": "dft", "known_error": "We have no test on magnets, and in our tests on 54 other crystals with direct gaps over 1.2 eV, it missed the refractive index measured below the gap by 3% on average."}, "notes": ["The onsets share the error of HSE06's gap. In our tests on nine magnetic oxides of copper, HSE06's gap was always wider than the measured one, by 1.4 eV on average.", "The remaining notes are on the crystal's structure and ground state.", "r²SCAN can choose the wrong magnetic order, or give one to a crystal that really has none."], "caution": "Some of these results are doubtful; see the notes after them.", "values": {"refractive_index_at_long_wavelengths": 2.24, "electronic_permittivity": 5.03, "refractive_index_at_589_nm": 2.48, "refractive_index_at_589_nm_by_polarisation": {"along a": 1.96, "along b": 3.17, "along c": 2.12}, "birefringence_at_long_wavelengths": 0.747, "birefringence_at_589_nm": 1.205, "abbe_number": null, "onset_of_direct_absorption_at_1_per_μm_eV": 3.08, "onset_above_band_gap_eV": 0.56, "onset_of_direct_absorption_at_10_per_μm_eV": 3.08, "direct_absorption_at_589_nm_per_μm": 0, "efficiency_of_an_ideal_solar_cell_0.5_μm_thick_by_direct_absorption_percent": 2.9}, "structure": {"cell": {"a": 3.802, "b": 4.105, "c": 13.09}, "sites": [["Ba", "4i", 0, 0, 0.3544], ["Cu", "2a", 0, 0, 0], ["O", "2d", 0.5, 0, 0.5], ["O", "4i", 0, 0, 0.1469]], "relaxed_in": "r²SCAN", "starting_structure": "a calculated one from the Materials Project"}, "ground_state": {"method": "r²SCAN", "program": "dft", "energy_above_hull_meV_per_atom": 0, "magnetic_order": "antiferromagnetic"}, "notes_on_the_results": {"notes": ["Every transition is moved up by 2.06 eV, which makes the least direct gap 3.08 eV, as in HSE06. The band gap in HSE06 is 2.52 eV, and without phonons nothing is absorbed between the two.", "The transition across r²SCAN's least direct gap is allowed: its Kane energy 2|p|²/m is 1.2 eV, as a mean over polarisations (0.00 along a, 3.5 along b and 0.00 along c).", "Some polarisation reaches 1 per μm at 3.08 eV, and at 4.54 eV all of them do, a spread of 1.46 eV. By axis, it is first reached at 4.54 eV along a, 3.08 eV along b and 3.10 eV along c.", "Up to 10 eV, the mean ε₂, smoothed, has peaks of 16 at 3.2 eV, 1.6 at 4.6 eV and 4.7 at 6.0 eV.", "The mean index rises by 0.3101 from 656 to 486 nm, for an Abbe number of 4.8, which doesn't count, since the crystal absorbs at or near those wavelengths.", "Sunlight (AM1.5G) offers 6.0 mA/cm² above the band gap of 2.52 eV, of which a film 500 nm thick on a mirror, with no reflection at its front, absorbs 1.4. With only the radiative loss of a perfect absorber with that gap, a film's efficiency would be 2.9%. That counts only direct absorption. With so indirect a gap a real film also absorbs with a phonon's help, as silicon does, and could be far more efficient. That is as uncertain as the absorption near the edge.", "The shift exceeds the gap that it corrects, so the strength of the absorption near the edge is uncertain. Where that absorption is strong, the index is uncertain too, even at long wavelengths. In a magnet one shift for all transitions is crude, and those within an ion's own shell, which colour many such crystals, are missing.", "The remaining notes are on the crystal's structure and ground state.", "Without a U, the gap in r²SCAN of a compound with moments on an open d shell can be several times too narrow."]}, "run_times": {"this_property": ["HSE06 single point with band energies (12 atoms, 36 k-points, bands at 6 k-points, spin-polarised): 3.6 min on 16 vCPUs (AMD EPYC).", "r²SCAN single point with independent-particle optics, 2 runs (12 atoms, 200 k-points, spin-polarised): 64 s (1 k-point for the optics, 37 empty bands) and 17 min (62 empty bands) on 16 vCPUs.", "Together these used 5.8 vCPU-hours."]}}